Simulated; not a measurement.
{"formula": "V5Ru2Rh", "space_group": "I4/mmm", "property": "optical response and colour of a metal", "method": {"name": "r²SCAN", "program": "dft", "known_error": "In our tests on 21 metals, its reflectance near 633 nm missed the measured one by 4 percentage points in the median, but by 19 to 28 in copper, TiN and AuAl₂, and in an earlier test by 38 in VN."}, "notes": ["The spectrum is that of independent particles, without local fields or spin–orbit coupling. The free electrons' damping isn't calculated, but taken as 0.1 eV. The transitions between bands are smeared by 0.1 eV, and their lifetimes, which would smooth peaks and dips, are left out.", "A reflectance is a flat surface's at normal incidence, and the colour is that of its mirror reflection in daylight. They and ε are means over polarisations. The film is free-standing and has that mean ε, and the sunlight is AM1.5G. The sphere is far smaller than the wavelength, and a value for a range is a mean over photon energy.", "These are the figures of the magnetic order that is given, and can change much with that order. The plasma energy and colour can be far off if the moments are false.", "The lowest plasmon is taken as the first energy at which ε₁ rises through zero with an ε₂ under 2, or under 5 if that zero is sharp. The strongest peak of energy loss can lie far higher. Over 8 eV ε₁ often grazes zero, so the plasmon can be many eV wide, and another zero could have counted. Its energy hasn't been tested against measurement.", "The remaining notes are on the crystal's structure and ground state.", "r²SCAN can give a metal moments that are too large, or that the real one lacks, and can choose the wrong order."], "values": {"unscreened_plasma_energy_of_free_electrons_eV": 4.26, "polarisation_of_plasmon_and_onset": "none, as they are those of the mean ε", "lowest_plasmon_eV": 10.55, "interband_onset_eV": null, "reflectance_percent": {"450 nm": 61, "550 nm": 62, "633 nm": 63, "650 nm": 64}, "permittivity_at_633_nm": {"ε1": 0.76, "ε2": 39}, "interband_ε2": {"0.5 eV": 101, "0.75 eV": 57, "1 eV": 48, "1.25 eV": 44, "1.5 eV": 36, "2 eV": 37, "3 eV": 28, "5 eV": 12}, "colour_CIELAB": {"L*": 83, "a*": 1, "b*": 1, "C*": 1}, "sunlight_absorbed_by_an_opaque_piece_percent": 36, "daylight_through_a_10_nm_film_percent": 12, "width_of_hyperbolic_range_eV": 0.0, "absorption_of_a_small_sphere_in_water_um2_per_um3": {"400 to 700 nm": 8.2, "700 to 1350 nm": 3.3}, "mean_interband_ε2_from_800_to_2500_nm": 53}, "structure": {"cell": {"a": 5.981, "c": 6.009}, "sites": [["V", "2a", 0, 0, 0], ["V", "8f", 0.25, 0.25, 0.25], ["Ru", "4c", 0, 0.5, 0], ["Rh", "2b", 0, 0, 0.5]], "relaxed_in": "r²SCAN", "starting_structure": "a calculated one from the Alexandria database"}, "ground_state": {"method": "r²SCAN", "program": "dft", "energy_above_hull_meV_per_atom": 50, "magnetic_order": "ferrimagnetic"}, "notes_on_the_results": {"notes": ["The free electrons' plasma energy is 4.26 eV (4.2 across c and 4.3 along c). The mean ε₁ first rises through zero at 0.92 eV, but with an ε₂ of 49 that is too damped to count as a plasmon. The lowest zero that is sharp, or has little loss, is the plasmon at 10.55 eV.", "The mean ε₂ of the transitions between bands is already over 1 at 0.3 eV, the lowest energy that is looked at, so no onset is given. A clear window, in which it stays under 1 just above the plasmon, is looked for only where the plasmon lies under 5 eV.", "The absorption of a small sphere of it in water has no strong, clear peak between 0.5 and 5 eV, but rises to 39 μm² per μm³ by 5 eV. The sphere's plasmon needs ε₁ near −3.5 and a small ε₂.", "From 2.14 eV to 2.45 eV, ε₁ is negative for one polarisation and positive for another. But to count as hyperbolic it has to be larger in size than ε₂ in both, and no such range is 0.05 eV wide. Within that stretch it comes nearest at 2.36 eV, where ε is −1.2 + 32i across c and 1.3 + 33i along c."]}, "run_times": {"this_property": ["r²SCAN single point with independent-particle optics (8 atoms, 864 k-points, 137 bands, k·p interpolation between the k-points, spin-polarised): 3.2 min on 4 vCPUs (AMD EPYC)."]}}